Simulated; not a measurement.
{"formula": "Ca2Au4ZnSi3", "space_group": "P-4m2", "property": "Mössbauer parameters", "of": {"nucleus": "197Au"}, "method": {"name": "r²SCAN", "program": "dft", "known_error": "Those of linear gold(I) were 11 to 38% too small, and those of square-planar gold(III) up to 1.9 mm/s off, most of all where the measured one is near zero."}, "notes": ["Spin–orbit coupling is left out, which can move the gradients at and beside Au. In our tests it moved some heavy elements' by next to nothing, and Bi's in Bi₂Se₃ by over half.", "The line was fitted to shifts from −1.47 to +2.45 mm/s, so one outside that range may be further off."], "caution": "Some of these results are doubtful; see the notes after them.", "structure": {"cell": {"a": 4.29, "c": 10.37}, "sites": [["Ca", "2g", 0, 0.5, 0.2474], ["Au", "1a", 0, 0, 0], ["Au", "1b", 0.5, 0.5, 0], ["Au", "2g", 0, 0.5, 0.6343], ["Zn", "1c", 0.5, 0.5, 0.5], ["Si", "1d", 0, 0, 0.5], ["Si", "2g", 0, 0.5, 0.8668]], "relaxed_in": "r²SCAN", "starting_structure": "a calculated one from the Alexandria database"}, "values": {"sites": {"Au1": {"isomer_shift_mm_per_s": null, "quadrupole_splitting_mm_per_s": -0.69, "Vzz_1e21_V_per_m2": -6.49, "asymmetry": 0, "Vzz_axis": "along c"}, "Au2": {"isomer_shift_mm_per_s": null, "quadrupole_splitting_mm_per_s": -0.43, "Vzz_1e21_V_per_m2": -4.01, "asymmetry": 0, "Vzz_axis": "along c"}, "Au3": {"isomer_shift_mm_per_s": null, "quadrupole_splitting_mm_per_s": 1.68, "Vzz_1e21_V_per_m2": 15.9, "asymmetry": 0.04, "Vzz_axis": "at right angles to c"}}}, "ground_state": {"method": "r²SCAN", "program": "dft", "energy_above_hull_meV_per_atom": 6, "magnetic_order": "none"}, "notes_on_the_results": {"notes": ["The parameters are for atoms at rest. Velocities are for the γ ray of 77.3 keV. The splitting has the sign of eQVzz, for the ground level's tabulated quadrupole moment Q of +547 mb (Stone, IAEA, INDC(NDS)-0833, 2021). A site's number counts its element's sites in the structure's order.", "At Au1 the isomer shift comes out as +2.78 mm/s.", "At Au1, a coarser mesh of k-points changes the quadrupole splitting by 0.08 mm/s.", "At Au2 the isomer shift comes out as +2.79 mm/s.", "At Au2, a coarser mesh of k-points changes the quadrupole splitting by 0.02 mm/s.", "At Au3 the isomer shift comes out as +4.82 mm/s.", "By Löwdin's projections in the DFT code, Au1's d orbitals hold 9.58 electrons, and dxy + dx²−y² − (dxz + dyz)/2 − dz² is +0.02, with z along the axis of Vzz; Au2's d orbitals hold 9.58 electrons, and dxy + dx²−y² − (dxz + dyz)/2 − dz² is +0.02, with z along the axis of Vzz; Au3's d orbitals hold 9.58 electrons, and dxy + dx²−y² − (dxz + dyz)/2 − dz² is −0.05, with z along the axis of Vzz. These counts move charge from anions to cations, so they compare only between sites with like neighbours, and to about 0.03 electron. A positive imbalance makes Vzz more positive, but uneven p orbitals, which aren't counted, often outweigh it.", "The isomer shift is against a source in Pt, from the density at the nucleus by a straight line that is fitted to the measured shifts of 12 sites. It misses those by nearly a fifth of their range, so the shift isn't given as a value."]}, "run_times": {"this_property": ["r²SCAN single point with electric field gradients (10 atoms, 2,048 k-points): 2.9 min on 4 vCPUs (Intel Xeon).", "r²SCAN single point with electric field gradients on a coarser k-mesh as a check (10 atoms, 968 k-points): 97 s on 4 vCPUs (Intel Xeon).", "r²SCAN single point (10 atoms, 486 k-points): 36 s on 4 vCPUs (AMD EPYC).", "Together these used 20 vCPU-minutes."]}}